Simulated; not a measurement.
{"case": "O as an interstitial at the interface of NiSi₂(001) on Si(001)", "method": "The results below are calculated by density functional theory, and not measured. Each follows the name of its functional. The learned potential PET-MAD relaxed 193 starting structures. From its lowest, the roomiest holes and displacements of the best, r²SCAN in our DFT code (PAW, 500 eV, Gaussian smearing of 0.1 eV) relaxed 34 to 0.02 eV/Å on a shifted 3×3 k-mesh, and gave the listed sites' values on 6×6. The slab has a dipole correction. Its two ends are held, at the distance that PET-MAD's relaxation or else the clean cell gave, unless r²SCAN's stress across it was over 0.3 GPa and so reset that. HSE06, also in our DFT code, ran on the whole cell at r²SCAN's structures. Its value is its difference from r²SCAN on 4×4, added to r²SCAN's. Taking that on 3×3 instead moves the energies and shifts that are given by up to 0.02 eV. For 3 of HSE06's sites our DFT code warned that a state with a gap or unpaired electrons might lie lower, which wasn't pursued. Band edges are the bulk crystal's in the same functional, placed in the cell by the potential at its atoms. For the lower density, only each region's lowest site, and any undistorted rival of a distorted one, were relaxed again by r²SCAN in a wider cell, with spin where they had it and values on 3×3. The meshes leave a change of under about 0.03 eV between the densities unresolved. A site has spin only where a moment is given. Nothing has spin–orbit coupling.", "check_against_measurements": "This method failed its check against measurements: r²SCAN missed 14 segregation and partition energies at silicides and germanides by 0.46 eV (root mean square), against 0.28 eV for guessing zero, though nearly all of those rest on one study each and about half weren't at equilibrium. Its shifts at the lowest site missed 22 measured changes in the effective barrier, mostly at unknown densities of dopant, by 0.26 eV, against 0.29 eV for guessing no change, and had the right sign for only 11 of the 15 that were 0.1 eV or more. No measurement tested the segregation energy from the semiconductor's interior, which site is lowest, the barriers themselves, or any value in HSE06 or at the lower density.", "numerical_checks": "In 24 cases at contacts, r²SCAN single points in VASP came within 0.08 eV of our DFT code's for one segregation energy each and any shift, and a finer k-mesh moved those by up to 0.04 eV. A longer search found no lower site for that energy but for a form of Se in Si that only a dense sheet can take. A slab thinner by a fifth moved four dopants' energies at one contact by up to 0.07 eV from the semiconductor's interior and 0.13 eV from the metal's.", "limits": "This is one ordered interface at 0 K, with one dopant atom in each cell. It has no steps, dislocations, vacancies, clusters or second phases, which can dominate a real sample, and nothing tests whether so much of the dopant would dissolve.", "interface": "Calculated figures here are r²SCAN's, unless another method is named. NiSi₂ (fluorite type, space group Fm-3m, with a = 5.39 Å before straining) is laid with its (001) face on Si(001), and its [1 0 0] direction along the semiconductor's [1 0 0]. The semiconductor has r²SCAN's own lattice, and the contact is strained to fit it, by +1.1% both along that direction and across it. The Si ends in a plane of 4 Si, with 2 bonds between those atoms. The next plane has 4 Ni, and the one over it 8 Si. The bonds from the semiconductor to the contact, up to 1.2 times the sum of the covalent radii, are 12 Si–Ni of 2.35 to 2.36 Å and 4 Si–Si of 2.52 Å. Each Ni atom at the interface has seven Si neighbours. The slab has 30 Å of the semiconductor under 16 Å of the contact. The contact's far face is held on the strained crystal's sites, and is bare. Hydrogen closes every bond of the semiconductor's far face. The learned potential PET-MAD searched over where each crystal ends and how the two lie, with single atoms of Ni and Si added or removed, and r²SCAN relaxed 7 of its lowest structures. The lowest of those was taken. Short anneals with that potential then found no lower arrangement of the same atoms. The search may have missed a lower structure, and kept only abrupt ones, so any mixing or further reaction of the two crystals is left out. The structure wasn't compared with a measured one.", "definitions": "The segregation energy is that of the cell with O on the lowest site found at the interface, less that with it on the lowest found in one side's interior, both as an interstitial. It is negative where the dopant prefers the interface, which reaches from about 3.8 Å under the boundary to 3.8 Å over it. The boundary is the height at which Si, below, meets NiSi₂. The energies in sites count from that lowest site at the interface. Every cell is neutral and has one dopant, so in an interior too the dopants form a sheet. Its carriers can pass to the other side, 1 to 2 nm away, so that reference isn't a bulk crystal's at a set Fermi level. The shift is the doped cell's barrier for electrons less the clean cell's, from the electrostatic potential at the deep atoms of each side, so that it includes any band bending in the first 1 to 2 nm. The barrier for holes changes by as much the other way. A barrier lies between the Fermi level and a band edge of bulk Si, and is negative where the Fermi level is in that band. O was also tried in place of Ni or Si, with DFT only where the potential put that near the lowest. Sites that replace different atoms are compared at the chemical potentials that the crystals Si and NiSi₂ set.", "warnings": ["Some of these results are doubtful; see the notes after them."], "dopant_density_in_1e14_per_cm2": 1.69, "segregation_energy_eV": {"from the interior of Si": {"r2SCAN": -0.23, "HSE06": -0.15}, "from the interior of NiSi₂": {"r2SCAN": -1.67, "HSE06": -1.58}}, "electron_barrier_shift_eV": {"r2SCAN": 0.03, "HSE06": 0.04}, "lowest_site_at_the_interface": {"relaxed_in": "r2SCAN", "place": "the interface", "sort": "as an interstitial", "height_over_the_boundary_A": -0.8, "neighbours": "2 Si at 1.62 Å"}, "partition_energy_eV": {"inside NiSi₂ less inside Si": {"r2SCAN": 1.44, "HSE06": 1.43}}, "barriers_eV": {"r2SCAN": {"clean": {"for electrons": 0.22, "for holes": 0.56}, "doped": {"for electrons": 0.25, "for holes": 0.53}}, "HSE06": {"clean": {"for electrons": 0.33, "for holes": 0.82}, "doped": {"for electrons": 0.37, "for holes": 0.78}}}, "at_a_lower_density_in_r2SCAN": {"dopant_density_in_1e14_per_cm2": 0.84, "segregation_energy_eV": {"from the interior of Si": -0.16, "from the interior of NiSi₂": -1.83}, "electron_barrier_shift_eV": 0.04, "neighbours_at_the_interface": "2 Si at 1.62 Å"}, "sites": [{"relaxed_in": "r2SCAN", "place": "the interior of Si", "sort": "as an interstitial", "height_over_the_boundary_A": -15.6, "neighbours": "2 Si at 1.62 to 1.63 Å", "counts_as_the_interface": false, "energy_eV": {"r2SCAN": 0.23}}, {"relaxed_in": "r2SCAN", "place": "the interior of Si", "sort": "as an interstitial", "height_over_the_boundary_A": -15.1, "neighbours": "2 Si at 1.62 to 1.63 Å", "counts_as_the_interface": false, "energy_eV": {"r2SCAN": 0.23, "HSE06": 0.15}}, {"relaxed_in": "r2SCAN", "place": "the interface", "sort": "as an interstitial", "height_over_the_boundary_A": -4.2, "neighbours": "2 Si at 1.62 Å", "counts_as_the_interface": true, "energy_eV": {"r2SCAN": 0.22}, "electron_barrier_shift_eV": {"r2SCAN": 0.06}}, {"relaxed_in": "r2SCAN", "place": "the interface", "sort": "as an interstitial", "height_over_the_boundary_A": -3.4, "neighbours": "2 Si at 1.61 to 1.62 Å", "counts_as_the_interface": true, "energy_eV": {"r2SCAN": 0.25}, "electron_barrier_shift_eV": {"r2SCAN": -0.04}}, {"relaxed_in": "r2SCAN", "place": "the interface", "sort": "as an interstitial", "height_over_the_boundary_A": -2.0, "neighbours": "2 Si at 1.60 to 1.63 Å", "counts_as_the_interface": true, "energy_eV": {"r2SCAN": 0.26}, "electron_barrier_shift_eV": {"r2SCAN": -0.05}}, {"relaxed_in": "r2SCAN", "place": "the interface", "sort": "as an interstitial", "height_over_the_boundary_A": -0.8, "neighbours": "2 Si at 1.62 Å", "counts_as_the_interface": true, "energy_eV": {"r2SCAN": 0.0, "HSE06": 0.0}, "electron_barrier_shift_eV": {"r2SCAN": 0.03, "HSE06": 0.04}}, {"relaxed_in": "r2SCAN", "place": "the interior of NiSi₂", "sort": "as an interstitial", "height_over_the_boundary_A": 9.5, "neighbours": "2 Si at 1.67 Å and 1 Ni at 1.91 Å", "counts_as_the_interface": false, "energy_eV": {"r2SCAN": 1.67, "HSE06": 1.58}}, {"relaxed_in": "r2SCAN", "place": "the interior of NiSi₂", "sort": "in place of Si", "height_over_the_boundary_A": 10.9, "neighbours": "1 Si at 1.63 Å and 2 Ni at 2.03 Å", "replaces_atom": 133, "moved_off_that_site_A": 1.1, "counts_as_the_interface": false, "energy_eV": {"r2SCAN": 1.96}}], "change_in_an_electrons_potential_energy": {"about": "In r²SCAN, with the dopant on that lowest site: the median over the other atoms in slices of 4 Å, against the deep atoms of Si.", "height_over_the_boundary_A": [-30, -26, -22, -18, -14, -10, -6, -2, 2, 6, 10, 14, 16], "eV": [0.0, 0.0, 0.0, 0.0, 0.0, -0.01, 0.0, -0.02, -0.03, -0.04, -0.03, -0.03, -0.03]}, "structures": {"about": "Cartesian positions in Å, both relaxed in r²SCAN. The doped one has the lowest site at the interface, and began from PET-MAD's relaxed structure. Atoms count from 1.", "cell": [[7.6993, 0.0, 0.0], [0.0, 7.6993, 0.0], [0.0, 0.0, 61.0305]], "boundary_z": 38.14, "held_atoms": [1, 2, 9, 10, 17, 18, 25, 26, 33, 34, 35, 36, 37, 38, 39, 40, 138, 139, 140, 150, 151, 152, 162, 163, 164, 174, 175, 176], "clean": ["Si 1.605 5.766 7.875", "Si 1.954 7.692 9.158", "Si 3.874 3.843 10.519", "Si 3.837 5.768 11.878", "Si 5.762 1.918 13.238", "Si 5.764 3.843 14.598", "Si 7.689 7.693 15.960", "Si 7.689 1.918 17.321", "Si 1.605 1.918 7.873", "Si 1.954 3.842 9.160", "Si 3.874 7.692 10.517", "Si 3.837 1.917 11.878", "Si 5.762 5.768 13.238", "Si 5.764 7.693 14.599", "Si 7.689 3.843 15.959", "Si 7.689 5.768 17.320", "Si 5.455 5.767 7.873", "Si 5.803 7.692 9.158", "Si 0.024 3.843 10.519", "Si 7.687 5.768 11.878", "Si 1.912 1.918 13.238", "Si 1.915 3.843 14.598", "Si 3.840 7.693 15.960", "Si 3.839 1.918 17.321", "Si 5.455 1.919 7.874", "Si 5.803 3.843 9.160", "Si 0.025 7.692 10.517", "Si 7.687 1.918 11.877", "Si 1.912 5.768 13.238", "Si 1.915 7.693 14.599", "Si 3.840 3.843 15.959", "Si 3.839 5.768 17.320", "H 0.132 5.765 7.675", "H 2.170 5.764 6.501", "H 2.172 1.920 6.500", "H 0.132 1.916 7.671", "H 3.982 5.768 7.669", "H 6.023 5.765 6.500", "H 3.982 1.919 7.673", "H 6.021 1.920 6.501", "Si 1.915 5.768 18.681", "Si 1.914 7.693 20.042", "Si 3.839 3.845 21.403", "Si 3.839 5.769 22.766", "Si 5.764 1.919 24.123", "Si 5.764 3.841 25.486", "Si 7.689 -0.001 26.847", "Si 7.689 1.920 28.216", "Si 1.914 5.770 29.558", "Si 1.915 7.683 30.930", "Si 3.839 3.857 32.290", "Si 1.915 1.919 18.682", "Si 1.914 3.844 20.042", "Si 3.839 7.692 21.403", "Si 3.839 1.919 22.762", "Si 5.764 5.769 24.128", "Si 5.764 7.696 25.486", "Si 7.689 3.841 26.847", "Si 7.689 5.769 28.200", "Si 1.914 1.920 29.580", "Si 1.915 3.857 30.930", "Si 3.839 7.684 32.290", "Si 5.764 5.768 18.681", "Si 5.764 7.692 20.042", "Si 7.689 3.845 21.403", "Si 7.689 5.769 22.766", "Si 1.914 1.919 24.123", "Si 1.914 3.841 25.486", "Si 3.839 -0.001 26.847", "Si 3.839 1.920 28.216", "Si 5.764 5.770 29.558", "Si 5.764 7.683 30.930", "Si 7.689 3.857 32.290", "Si 5.764 1.919 18.682", "Si 5.764 3.844 20.042", "Si 7.689 7.692 21.403", "Si 7.689 1.919 22.762", "Si 1.914 5.769 24.128", "Si 1.914 7.696 25.486", "Si 3.839 3.841 26.847", "Si 3.839 5.769 28.200", "Si 5.764 1.920 29.580", "Si 5.764 3.857 30.930", "Si 7.689 7.684 32.290", "Si 3.840 5.770 33.678", "Si 5.764 1.921 34.971", "Si 5.764 3.827 36.367", "Si 7.689 0.737 37.565", "Si 3.839 1.921 33.624", "Si 5.764 5.771 35.049", "Si 5.764 0.015 36.367", "Si 7.689 3.105 37.565", "Si 7.689 5.770 33.678", "Si 1.915 1.921 34.971", "Si 1.915 3.827 36.367", "Si 3.840 0.737 37.565", "Si 7.689 1.921 33.624", "Si 1.915 5.771 35.049", "Si 1.915 0.015 36.367", "Si 3.840 3.104 37.565", "Ni 1.915 0.035 38.733", "Si 3.840 7.684 39.985", "Si 1.915 1.921 40.026", "Ni 7.689 5.771 41.336", "Si 1.915 5.771 42.599", "Si 7.689 7.688 42.652", "Ni 5.764 3.857 43.964", "Ni 1.915 3.807 38.733", "Si 3.840 3.857 39.985", "Si 1.915 5.770 39.889", "Ni 7.689 1.921 41.373", "Si 1.915 1.921 42.646", "Si 7.689 3.854 42.652", "Ni 5.764 7.684 43.964", "Ni 5.764 0.035 38.733", "Si 7.689 7.684 39.985", "Si 5.764 1.921 40.026", "Ni 3.840 5.771 41.336", "Si 5.764 5.771 42.599", "Si 3.840 7.688 42.652", "Ni 1.915 3.857 43.964", "Ni 5.764 3.807 38.733", "Si 7.689 3.857 39.985", "Si 5.765 5.770 39.889", "Ni 3.840 1.921 41.373", "Si 5.764 1.921 42.646", "Si 3.840 3.854 42.652", "Ni 1.915 7.684 43.964", "Si 7.689 3.852 45.272", "Si 5.765 5.771 45.273", "Ni 3.840 1.921 46.573", "Si 5.765 1.921 47.893", "Si 3.840 3.845 47.899", "Ni 1.915 -0.001 49.179", "Si 3.840 7.697 50.515", "Si 1.915 1.921 50.517", "Ni 7.690 5.771 51.781", "Si 1.915 5.771 53.204", "Si 7.689 7.696 53.204", "Ni 5.765 3.846 54.531", "Si 7.689 7.689 45.272", "Si 5.764 1.921 45.265", "Ni 3.840 5.771 46.588", "Si 5.765 5.771 47.899", "Si 3.840 7.696 47.899", "Ni 1.915 3.843 49.179", "Si 3.840 3.844 50.515", "Si 1.915 5.771 50.514", "Ni 7.690 1.921 51.784", "Si 1.915 1.921 53.204", "Si 7.689 3.846 53.204", "Ni 5.765 7.695 54.531", "Si 3.840 3.852 45.272", "Si 1.915 5.771 45.273", "Ni 7.689 1.921 46.573", "Si 1.915 1.921 47.893", "Si 7.689 3.845 47.899", "Ni 5.765 -0.001 49.179", "Si 7.689 7.697 50.515", "Si 5.765 1.921 50.517", "Ni 3.840 5.771 51.781", "Si 5.765 5.771 53.204", "Si 3.840 7.696 53.204", "Ni 1.915 3.846 54.531", "Si 3.840 7.689 45.272", "Si 1.915 1.921 45.265", "Ni 7.689 5.771 46.588", "Si 1.915 5.771 47.899", "Si 7.689 7.696 47.899", "Ni 5.765 3.843 49.179", "Si 7.689 3.844 50.515", "Si 5.765 5.771 50.514", "Ni 3.840 1.921 51.784", "Si 5.765 1.921 53.204", "Si 3.840 3.846 53.204", "Ni 1.915 7.695 54.531"], "doped": ["Si 1.605 5.766 7.782", "Si 1.954 7.692 9.066", "Si 3.874 3.842 10.429", "Si 3.838 5.767 11.789", "Si 5.763 1.917 13.151", "Si 5.766 3.842 14.512", "Si 7.691 7.691 15.875", "Si 7.691 1.917 17.237", "Si 1.605 1.918 7.781", "Si 1.954 3.842 9.068", "Si 3.874 7.692 10.427", "Si 3.838 1.917 11.789", "Si 5.763 5.767 13.150", "Si 5.766 7.691 14.513", "Si 7.691 3.841 15.875", "Si 7.691 5.766 17.237", "Si 5.455 5.767 7.781", "Si 5.803 7.692 9.066", "Si 0.025 3.842 10.428", "Si 7.688 5.767 11.789", "Si 1.913 1.917 13.150", "Si 1.916 3.842 14.512", "Si 3.841 7.691 15.875", "Si 3.841 1.917 17.238", "Si 5.455 1.919 7.782", "Si 5.803 3.843 9.068", "Si 0.025 7.692 10.427", "Si 7.687 1.917 11.788", "Si 1.913 5.767 13.151", "Si 1.916 7.691 14.513", "Si 3.841 3.841 15.875", "Si 3.841 5.766 17.238", "H 0.132 5.765 7.582", "H 2.170 5.764 6.408", "H 2.172 1.920 6.408", "H 0.132 1.916 7.579", "H 3.982 5.768 7.576", "H 6.023 5.765 6.408", "H 3.982 1.919 7.580", "H 6.021 1.920 6.409", "Si 1.916 5.766 18.600", "Si 1.916 7.691 19.962", "Si 3.841 3.841 21.324", "Si 3.842 5.766 22.685", "Si 5.766 1.916 24.050", "Si 5.764 3.841 25.412", "Si 7.691 -0.011 26.770", "Si 7.691 1.916 28.125", "Si 1.914 5.766 29.500", "Si 1.906 7.691 30.861", "Si 3.842 3.819 32.201", "Si 1.916 1.916 18.600", "Si 1.916 3.841 19.962", "Si 3.841 7.691 21.324", "Si 3.841 1.916 22.687", "Si 5.764 5.766 24.049", "Si 5.764 7.690 25.412", "Si 7.691 3.843 26.770", "Si 7.691 5.766 28.135", "Si 1.905 1.916 29.498", "Si 1.906 3.840 30.861", "Si 3.842 7.713 32.201", "Si 5.766 5.766 18.600", "Si 5.767 7.691 19.962", "Si 7.691 3.841 21.326", "Si 7.691 5.766 22.689", "Si 1.917 1.916 24.050", "Si 1.919 3.841 25.412", "Si 3.841 -0.007 26.779", "Si 3.842 1.916 28.147", "Si 5.768 5.766 29.500", "Si 5.777 7.692 30.861", "Si 7.691 3.847 32.244", "Si 5.766 1.916 18.600", "Si 5.767 3.841 19.962", "Si 7.691 7.690 21.326", "Si 7.691 1.916 22.688", "Si 1.919 5.766 24.049", "Si 1.919 7.690 25.412", "Si 3.842 3.839 26.779", "Si 3.841 5.766 28.139", "Si 5.778 1.916 29.498", "Si 5.777 3.840 30.860", "Si 7.691 7.684 32.245", "Si 3.841 5.766 33.512", "Si 5.771 1.917 34.961", "Si 5.689 3.885 36.296", "Si 7.692 0.309 37.504", "Si 3.841 1.917 33.598", "Si 5.701 5.767 34.930", "Si 5.689 -0.050 36.296", "Si 7.691 3.525 37.504", "Si 7.691 5.765 33.633", "Si 1.910 1.917 34.962", "Si 1.995 3.884 36.296", "Si 3.842 0.723 37.565", "Si 7.690 1.916 33.595", "Si 1.981 5.766 34.930", "Si 1.995 -0.050 36.297", "Si 3.842 3.113 37.566", "Ni 1.943 -0.035 38.722", "Si 3.842 7.658 39.997", "Si 1.911 1.919 39.955", "Ni 7.691 5.768 41.336", "Si 1.909 5.769 42.626", "Si 7.691 7.697 42.641", "Ni 5.772 3.840 43.960", "Ni 1.942 3.872 38.721", "Si 3.842 3.879 39.997", "Si 1.940 5.768 39.954", "Ni 7.691 1.919 41.330", "Si 1.914 1.919 42.614", "Si 7.691 3.840 42.641", "Ni 5.772 7.699 43.960", "Ni 5.742 -0.035 38.722", "Si 7.692 7.672 39.972", "Si 5.772 1.919 39.955", "Ni 3.841 5.769 41.396", "Si 5.773 5.769 42.626", "Si 3.841 7.705 42.658", "Ni 1.911 3.840 43.960", "Ni 5.742 3.872 38.721", "Si 7.691 3.864 39.971", "Si 5.743 5.768 39.954", "Ni 3.841 1.920 41.329", "Si 5.768 1.919 42.614", "Si 3.841 3.833 42.658", "Ni 1.910 7.699 43.960", "Si 7.691 3.841 45.274", "Si 5.768 5.769 45.262", "Ni 3.841 1.920 46.576", "Si 5.765 1.921 47.896", "Si 3.841 3.847 47.896", "Ni 1.917 -0.005 49.179", "Si 3.841 7.695 50.515", "Si 1.916 1.921 50.514", "Ni 7.690 5.771 51.781", "Si 1.915 5.771 53.204", "Si 7.689 7.696 53.204", "Ni 5.765 3.846 54.531", "Si 7.691 7.698 45.274", "Si 5.771 1.920 45.269", "Ni 3.841 5.770 46.572", "Si 5.765 5.770 47.893", "Si 3.841 7.693 47.896", "Ni 1.918 3.846 49.179", "Si 3.841 3.846 50.515", "Si 1.916 5.770 50.515", "Ni 7.690 1.921 51.781", "Si 1.915 1.921 53.204", "Si 7.689 3.846 53.204", "Ni 5.765 7.695 54.531", "Si 3.841 3.843 45.266", "Si 1.915 5.769 45.262", "Ni 7.691 1.920 46.587", "Si 1.917 1.921 47.896", "Si 7.690 3.847 47.899", "Ni 5.764 -0.005 49.179", "Si 7.690 7.696 50.513", "Si 5.765 1.921 50.514", "Ni 3.840 5.771 51.783", "Si 5.765 5.771 53.204", "Si 3.840 7.696 53.204", "Ni 1.915 3.846 54.531", "Si 3.841 7.697 45.266", "Si 1.912 1.920 45.269", "Ni 7.691 5.770 46.577", "Si 1.917 5.770 47.893", "Si 7.690 7.693 47.899", "Ni 5.764 3.846 49.179", "Si 7.690 3.846 50.513", "Si 5.764 5.770 50.515", "Ni 3.840 1.921 51.782", "Si 5.765 1.921 53.204", "Si 3.840 3.846 53.204", "Ni 1.915 7.695 54.531", "O 7.692 1.917 37.303"]}, "notes_on_the_results": {"warnings": ["In r²SCAN the segregation energy from NiSi₂ changes by −0.16 eV at the lower density, so the main value isn't a lone dopant's."]}, "run_times": ["r²SCAN relaxation in our DFT code, 45 runs (176 to 353 atoms): 148 to 683 s each on 16 vCPUs (AMD EPYC, Intel Xeon).", "search of the dopant's sites with the learned potential PET-MAD (176 atoms): 1,283 s on 16 vCPUs (AMD EPYC).", "r²SCAN single point in our DFT code, 24 runs (2 to 352 atoms): 3 to 686 s each on 16 vCPUs (AMD EPYC, Intel Xeon).", "HSE06 single point in our DFT code, 4 runs (176 to 177 atoms): 342 to 759 s each on 60 vCPUs (AMD EPYC, Intel Xeon).", "HSE06 single point in our DFT code, 4 runs (176 to 177 atoms): 365 to 408 s each on 32 vCPUs (AMD EPYC).", "r²SCAN single point in our DFT code, 3 runs (353 atoms): 390 to 424 s each on 32 vCPUs (AMD EPYC).", "r²SCAN band edges of a bulk crystal in our DFT code, 2 runs (2 atoms): 5 s each on 16 vCPUs (AMD EPYC).", "HSE06 band edges of a bulk crystal in our DFT code (2 atoms): 7 s on 16 vCPUs (AMD EPYC)."]}